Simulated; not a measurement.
{"material": "amorphous P₀.₇Sc₀.₃O₂.₂ on InGaP₂", "family": "amorphous insulators on silicon, germanium and other cubic channels", "design": {"channel": "InGaP2", "host": "P", "guest": "Sc", "share": 0.3, "nitrogen": 0}, "what": "one cell of amorphous P₀.₇Sc₀.₃O₂.₂", "formula": "Sc10O75P24", "method": "Quenched from the melt with the learned potential PET-MAD, which also gave the vibrations, and relaxed with its cell in r²SCAN (our DFT code). The gap with vibrations is from one snapshot, so its difference from the gap at rest is noisy. A gap is at Γ. It passes over one filled level for every 20 anions, and up to as many empty ones that are spread over fewer than ten atoms. The optical permittivity is from r²SCAN in VASP.", "check_against_measurements": {"summary": "This method failed its check, against internal photoemission from one group on 12 channels and photoemission from seven groups on silicon. Between channels, a change in the insulator's conduction edge over the channel's valence edge was 0.68 eV off (root mean square), where 0.5 was allowed and predicting no change gives 0.70. A change of insulator was 0.69 eV off for electrons, against 0.64, and 0.87 for holes, against 0.92. Without silica, both were about twice as far off as predicting no change. Against internal photoemission, the conduction edges of insulators other than silica lay 0.5 eV too low on silicon, on average, and 0.5 eV too high on germanium. Barriers for holes were 0.7 eV too high on average, and Al₂O₃'s and HfO₂'s on silicon 0.9 to 2.3 eV too high. Nine of the alloy channels weren't compared, SiGe among them. The channel's gap, which the barrier for electrons subtracts, is unchecked, as are the density, the permittivity and the bonds.", "properties": {}}, "caveats": ["By our own rule, a cell is partly crystallised if its cations' strongest Bragg peak is over half a perfect crystal's. Glassy ones have 0.15 to 0.4 of it, and some lie between.", "The hybrid's gaps of these glasses can miss those of real films by about 2 eV either way. Silica's is 9.9 eV against a measured 8.9 (Afanas'ev and Stesmans, 2000)."], "quench_ps": 13.8, "partly_crystallised": false, "density_g_cm3": 2.117, "optical_permittivity_zz": 2.232, "gap_ev": {"r2scan": 5.147, "hse06": 6.56, "dielectric_dependent_pbe0": 9.478, "dielectric_dependent_pbe0_with_vibrations": 8.806}, "cations": {"P": {"anions_around": 4.0, "median_bond_angstrom": 1.523}, "Sc": {"anions_around": 5.2, "median_bond_angstrom": 2.07}}, "largest_force_left_ev_angstrom": 0.054, "structure_from_learned_potential": {"lattice_angstrom": [[12.437, 0.0, 0.0], [0.0, 12.437, 0.0], [0.0, 0.0, 12.437]], "sites_fractional": [["Sc", 0.2352, 0.0636, 0.782], ["O", 0.8313, 0.115, 0.2348], ["O", 0.4745, 0.3066, 0.809], ["Sc", 0.2116, 0.6508, 0.5119], ["P", 0.5527, 0.3034, 0.9105], ["O", 0.7585, 0.4605, 0.0222], ["O", 0.2874, 0.228, 0.7989], ["P", 0.9745, 0.0861, 0.749], ["P", 0.8885, 0.4591, 0.9824], ["O", 0.9198, 0.5738, 0.9584], ["P", 0.7462, 0.3548, 0.3634], ["O", 0.4661, 0.6971, 0.1174], ["O", 0.9778, 0.2575, 0.4495], ["P", 0.8249, 0.918, 0.8144], ["P", 0.3792, 0.8987, 0.2995], ["P", 0.4391, 0.9736, 0.6501], ["O", 0.1318, 0.3755, 0.3805], ["O", 0.9926, 0.8561, 0.6311], ["P", 0.6033, 0.702, 0.874], ["O", 0.5388, 0.9988, 0.5846], ["O", 0.9387, 0.9758, 0.8053], ["O", 0.1379, 0.169, 0.3687], ["O", 0.4701, 0.5329, 0.2378], ["Sc", 0.6209, 0.87, 0.6662], ["O", 0.8836, 0.1625, 0.7622], ["O", 0.3292, 0.7662, 0.8601], ["P", 0.3315, 0.8606, 0.9356], ["O", 0.3584, 0.059, 0.675], ["O", 0.8861, 0.9757, 0.0977], ["O", 0.1626, 0.9242, 0.7156], ["O", 0.0124, 0.0239, 0.2417], ["O", 0.8484, 0.4191, 0.4125], ["O", 0.0632, 0.7584, 0.0307], ["O", 0.2109, 0.6299, 0.9723], ["Sc", 0.8829, 0.2655, 0.1572], ["O", 0.0783, 0.9613, 0.4815], ["O", 0.7834, 0.9617, 0.9271], ["O", 0.6344, 0.7384, 0.763], ["O", 0.0123, 0.2698, 0.2495], ["P", 0.0763, 0.2754, 0.3541], ["O", 0.7981, 0.7187, 0.2756], ["O", 0.8767, 0.3422, 0.6077], ["O", 0.4829, 0.9086, 0.7452], ["O", 0.5009, 0.6384, 0.8825], ["P", 0.0994, 0.822, 0.6997], ["O", 0.7591, 0.3335, 0.2464], ["O", 0.9883, 0.0592, 0.6271], ["O", 0.692, 0.9219, 0.1016], ["O", 0.3214, 0.7864, 0.2748], ["P", 0.6802, 0.7313, 0.3281], ["O", 0.7481, 0.9541, 0.7293], ["O", 0.8462, 0.8003, 0.8179], ["P", 0.4338, 0.8032, 0.5065], ["O", 0.2525, 0.5087, 0.564], ["O", 0.1331, 0.8553, 0.264], ["Sc", 0.3481, 0.59, 0.8822], ["O", 0.9382, 0.4091, 0.0794], ["O", 0.8539, 0.2038, 0.0185], ["O", 0.6532, 0.2507, 0.8682], ["O", 0.4556, 0.8636, 0.3964], ["O", 0.951, 0.7767, 0.4007], ["O", 0.2803, 0.965, 0.8961], ["P", 0.469, 0.5765, 0.1221], ["O", 0.2526, 0.823, 0.0359], ["O", 0.4486, 0.4876, 0.5306], ["O", 0.6055, 0.7831, 0.2524], ["O", 0.5418, 0.7763, 0.5521], ["O", 0.3144, 0.4241, 0.8584], ["P", 0.8798, 0.3184, 0.4937], ["P", 0.1967, 0.7549, 0.2699], ["P", 0.3489, 0.3308, 0.7904], ["Sc", 0.9507, 0.725, 0.9215], ["O", 0.7732, 0.2566, 0.4429], ["O", 0.5956, 0.5459, 0.0824], ["P", 0.1774, 0.7217, 0.042], ["Sc", 0.1372, 0.0123, 0.3429], ["O", 0.5037, 0.2751, 0.0125], ["P", 0.6548, 0.5111, 0.9798], ["O", 0.3542, 0.3682, 0.6667], ["P", 0.8503, 0.8119, 0.3542], ["O", 0.1558, 0.7411, 0.626], ["O", 0.3792, 0.5662, 0.7104], ["O", 0.588, 0.4342, 0.9106], ["P", 0.3611, 0.4887, 0.6186], ["O", 0.639, 0.4037, 0.3917], ["O", 0.4482, 0.9301, 0.208], ["P", 0.9783, 0.9543, 0.5503], ["O", 0.2996, 0.9793, 0.3396], ["O", 0.7349, 0.812, 0.4167], ["O", 0.6383, 0.6324, 0.3839], ["O", 0.8425, 0.7952, 0.0294], ["O", 0.3955, 0.5248, 0.0427], ["O", 0.0589, 0.7659, 0.7997], ["O", 0.4359, 0.8878, 0.99], ["Sc", 0.815, 0.2463, 0.8815], ["O", 0.3699, 0.8862, 0.5772], ["O", 0.0801, 0.118, 0.7961], ["O", 0.6211, 0.783, 0.961], ["P", 0.795, 0.9049, 0.043], ["Sc", 0.5267, 0.5156, 0.3903], ["P", 0.8952, 0.0158, 0.2192], ["O", 0.1918, 0.6844, 0.1644], ["O", 0.691, 0.6045, 0.9063], ["O", 0.3617, 0.7081, 0.4862], ["O", 0.8828, 0.3934, 0.8804], ["O", 0.871, 0.954, 0.5012], ["O", 0.1736, 0.6772, 0.3593], ["O", 0.8438, 0.9162, 0.2832], ["Sc", 0.5443, 0.8402, 0.1001]]}, "structure_after_r2scan": {"lattice_angstrom": [[12.998, -0.418, 0.287], [-0.418, 12.409, 0.306], [0.287, 0.306, 11.662]], "sites_fractional": [["Sc", 0.264, 0.0554, 0.8115], ["O", 0.8262, 0.1158, 0.2092], ["O", 0.4777, 0.3088, 0.7814], ["Sc", 0.2229, 0.6555, 0.5384], ["P", 0.5706, 0.2999, 0.8666], ["O", 0.7537, 0.4621, 0.9971], ["O", 0.3002, 0.2199, 0.8385], ["P", 0.0181, 0.0958, 0.7707], ["P", 0.8715, 0.4623, 0.9323], ["O", 0.9043, 0.5796, 0.9032], ["P", 0.7387, 0.3359, 0.3563], ["O", 0.5426, 0.6657, 0.1448], ["O", 0.953, 0.2268, 0.4372], ["P", 0.8342, 0.9247, 0.8057], ["P", 0.3717, 0.9275, 0.2825], ["P", 0.4668, 0.9892, 0.6705], ["O", 0.0845, 0.3827, 0.3673], ["O", 0.031, 0.8717, 0.6413], ["P", 0.596, 0.7095, 0.8621], ["O", 0.5564, 0.0225, 0.5852], ["O", 0.9406, 0.9937, 0.8092], ["O", 0.1192, 0.1861, 0.331], ["O", 0.4787, 0.496, 0.2531], ["Sc", 0.6371, 0.8876, 0.6464], ["O", 0.9614, 0.1949, 0.7755], ["O", 0.3242, 0.7543, 0.855], ["P", 0.3243, 0.8311, 0.951], ["O", 0.397, 0.0726, 0.7103], ["O", 0.88, 0.9569, 0.1029], ["O", 0.1986, 0.9275, 0.7276], ["O", 0.9956, 0.0261, 0.2436], ["O", 0.8351, 0.3857, 0.4248], ["O", 0.0445, 0.6994, 0.0541], ["O", 0.2072, 0.6062, 0.9929], ["Sc", 0.8627, 0.2678, 0.1163], ["O", 0.1095, 0.9821, 0.4725], ["O", 0.7819, 0.9514, 0.9263], ["O", 0.6429, 0.7484, 0.7452], ["O", 0.9843, 0.2748, 0.2208], ["P", 0.046, 0.2785, 0.3281], ["O", 0.766, 0.7405, 0.2904], ["O", 0.8349, 0.2594, 0.6122], ["O", 0.5154, 0.9164, 0.7595], ["O", 0.498, 0.6386, 0.8612], ["P", 0.1217, 0.8327, 0.7194], ["O", 0.7568, 0.3381, 0.2298], ["O", 0.0525, 0.0748, 0.6426], ["O", 0.6901, 0.9016, 0.1147], ["O", 0.3124, 0.811, 0.2719], ["P", 0.6565, 0.7437, 0.3631], ["O", 0.7646, 0.9655, 0.7173], ["O", 0.8589, 0.8096, 0.8061], ["P", 0.4288, 0.8343, 0.5113], ["O", 0.2561, 0.4998, 0.5424], ["O", 0.1312, 0.8665, 0.2532], ["Sc", 0.3477, 0.5878, 0.8952], ["O", 0.9281, 0.4092, 0.0255], ["O", 0.8211, 0.2168, 0.9714], ["O", 0.657, 0.256, 0.7979], ["O", 0.4251, 0.9125, 0.4011], ["O", 0.9265, 0.7861, 0.4097], ["O", 0.3224, 0.9514, 0.9196], ["P", 0.4901, 0.5553, 0.1344], ["O", 0.212, 0.8086, 0.0194], ["O", 0.4461, 0.4822, 0.549], ["O", 0.5821, 0.8052, 0.3003], ["O", 0.5368, 0.8079, 0.5351], ["O", 0.3464, 0.416, 0.8871], ["P", 0.8538, 0.2678, 0.4873], ["P", 0.1917, 0.772, 0.2801], ["P", 0.3582, 0.3258, 0.8085], ["Sc", 0.9445, 0.7289, 0.9282], ["O", 0.754, 0.22, 0.4199], ["O", 0.5805, 0.49, 0.0681], ["P", 0.159, 0.6932, 0.056], ["Sc", 0.1369, 0.0308, 0.3108], ["O", 0.5379, 0.2618, 0.9833], ["P", 0.651, 0.502, 0.9585], ["O", 0.326, 0.3646, 0.6825], ["P", 0.8294, 0.8206, 0.3718], ["O", 0.1637, 0.7385, 0.6575], ["O", 0.3418, 0.5672, 0.711], ["O", 0.6058, 0.4341, 0.8642], ["P", 0.3444, 0.483, 0.6214], ["O", 0.6405, 0.3829, 0.3976], ["O", 0.4557, 0.944, 0.1919], ["P", 0.0202, 0.9773, 0.5608], ["O", 0.2952, 0.012, 0.2922], ["O", 0.7243, 0.8134, 0.4571], ["O", 0.6235, 0.6315, 0.4114], ["O", 0.8285, 0.7806, 0.0346], ["O", 0.3974, 0.5489, 0.0646], ["O", 0.0688, 0.7918, 0.8326], ["O", 0.4035, 0.8057, 0.0369], ["Sc", 0.8161, 0.2481, 0.8114], ["O", 0.3863, 0.9063, 0.606], ["O", 0.1103, 0.0896, 0.842], ["O", 0.6022, 0.7945, 0.9487], ["P", 0.7882, 0.8897, 0.048], ["Sc", 0.5362, 0.4932, 0.4072], ["P", 0.8847, 0.0181, 0.2193], ["O", 0.1862, 0.6822, 0.189], ["O", 0.6764, 0.6183, 0.9095], ["O", 0.3575, 0.7359, 0.4995], ["O", 0.8551, 0.4059, 0.8225], ["O", 0.9138, 0.9838, 0.5271], ["O", 0.1681, 0.7107, 0.3935], ["O", 0.8225, 0.936, 0.3119], ["Sc", 0.5415, 0.8264, 0.1127]]}, "run_times": ["r²SCAN and HSE06 on the channel's crystal in our DFT code (8 atoms): 85 s on 16 vCPUs (Intel Xeon).", "melt, quench and vibrations of the glass with PET-MAD, 6 runs (109 atoms): 4,209 to 4,578 s each on 4 vCPUs (AMD EPYC).", "r²SCAN relaxation of the glass in our DFT code, 5 runs (109 atoms): 296 to 672 s each on 16 vCPUs (AMD EPYC, Intel Xeon).", "levels of the glass in our DFT code, once with HSE06 and twice with dielectric-dependent PBE0, 5 runs (109 atoms): 243 to 1,082 s each on 16 vCPUs (AMD EPYC, Intel Xeon).", "r²SCAN relaxation of the glass in our DFT code, with no result: 1,463 s on 16 vCPUs (AMD EPYC).", "melt and quench of the insulator on the channel with PET-MAD, 10 runs (241 atoms): 596 to 1,929 s each on 16 vCPUs (AMD EPYC, Intel Xeon).", "r²SCAN relaxation of the stack in our DFT code, 10 runs (241 atoms): 259 to 585 s each on 16 vCPUs (AMD EPYC, Intel Xeon)."]}